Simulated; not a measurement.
{"material": "A free film of polar orthorhombic (Pca2₁) ZrO2 with (100) faces, 6 layers of cations thick, at its crystal's own lattice, with 2 × (H2O taken up) on each face of the cell", "series": ["A free film of polar orthorhombic (Pca2₁) ZrO2 with (100) faces, 6 layers of cations thick, at its crystal's own lattice, with both faces ended alike. What changes is the ending.", "A free film of a compound in the phase polar orthorhombic (Pca2₁) with (100) faces, 6 layers of cations thick, at its crystal's own lattice, with 2 × (H2O taken up) on each face of the cell. What changes is the compound.", "A free film of ZrO2 with faces that come from the fluorite cube's {100}, 6 layers of cations thick, at its crystal's own lattice, with 2 × (H2O taken up) on each face of the cell. What changes is the phase and its face.", "A free film of polar orthorhombic (Pca2₁) ZrO2 with (100) faces, 6 layers of cations thick, at its crystal's own lattice, with n × (H2O taken up) on each face of the cell. What changes is the number n.", "A free film of polar orthorhombic (Pca2₁) ZrO2 with (100) faces, at its crystal's own lattice, with 2 × (H2O taken up) on each face of the cell. What changes is the thickness."], "method": "Plane-wave PAW DFT in VASP 6.6.1, with static nuclei and a 600 eV cutoff, on a neutral periodic film of Zr12O28H8 with 14 Å of vacuum and a dipole correction. It was cut from the crystal's r²SCAN+rVV10 structure (indexed on a cell of 5.273, 5.062 and 5.085 Å at 90.0°, 90.0° and 90.0°), with a face of 5.062 × 5.085 Å at 90.0°. Energies are on a 2×2 k-mesh that is shifted off Γ. Levels are on a 2×2 one with Γ, which can miss a band's edge, and so are HSE06's energies, as differences from r²SCAN+rVV10's. One-shot HSE06 is HSE06's energy and levels on r²SCAN+rVV10's orbitals, without self-consistency. There is no vibrational energy, substrate or electrode. The learned potential PET-MAD, with an electrostatic term of ours, relaxed 603 arrangements of a face on 1 cut of the crystal, with the inside held, and then 48 whole films. It also relaxed 3 starts made from the forms that like films take at another thickness or strain, in a smaller cell or in a like compound. With steps from PET-MAD, r²SCAN+rVV10 relaxed 6 structures, and this is the lowest that keeps the phase. The others ended +0.09, +0.10, +0.19, +0.20 and +0.21 eV from it. No larger cell was searched, and no other phase unless this film or a like one fell into it. Every atom was free, with no symmetry. The other functionals' values are single points on that structure and on its crystal's. By our own marks, a film keeps its phase if at most a twentieth of its middle layers' bonds break, as few are new, and as vectors they lie within 0.35 Å of the crystal's on average. A bond that moves by over 1.2 Å counts as broken.", "known_errors": ["r²SCAN+rVV10's adsorption energies of water, with no vibrations, against 10 heats measured on oxides' powders: 39% off on average (our mark is 25%), and 10 are too large in size; the changes between them are 59% off (mark 50%), and 26 of 33 go the right way. This missed our marks.", "r²SCAN+rVV10's adsorption energies of water and ammonia, with no vibrations, against 6 from thermal desorption off single faces of TiO2 and MgO: 24% off on average (our mark is 25%), and 5 are too large in size; the changes between them are 40% off (mark 50%), and 6 of 6 go the right way. This met our marks.", "r²SCAN+rVV10's surface energies with water, against 7 measured on powders: 62% off on average (our mark is 25%), and 0 are too large in size; the changes between them are 92% off (mark 50%), and 13 of 17 go the right way. This missed our marks.", "The crystals' ionisation energies in HSE06, one-shot or self-consistent, against 9 from photoemission on oxides and GaN: 7% off on average (our mark is 10%), and 3 are too large in size; the changes between them are 71% off (mark 50%), and 24 of 27 go the right way. This missed our marks.", "A search with twice the effort, from another seed, found a lower form, by over 0.02 J/m², in 3 of 34 films with an ending or moved ions that keep their phase. The largest gain was 0.09 J/m², or 8% of their mean surface energy.", "The records give the forms so found, but a film with no such start may have missed as much.", "With hydrogen on the faces, the levels depend on which of several nearly tied arrangements is lowest. In 33 of our first 94 watered films with several forms, those within 0.1 eV of each other differed by over 0.5 eV in the vacuum's step, and by up to 1.9 eV, or 30% of an ionisation energy.", "In PBEsol, Quantum ESPRESSO's energies for each area differ from VASP's by 1.1% on average, in 82 of our bare films.", "On average over the 319 of our bare ZrO2 films that had both, one-shot HSE06 differs from self-consistent HSE06 by 0.2% in the energy for each area, +0.05 eV (+0.6%) in the ionisation energy and +0.12 eV (+2.4%) in the gap."], "doubts": ["Some of these results are doubtful; see the notes after them."], "thickness_at_the_crystal's_density_nm": 1.58, "r²SCAN+rVV10_phase": "Of the 42 bonds that its middle has as cut, it has broken 0, and it has made 0 new. As vectors they lie 0.02 Å from the crystal's. The coordination there is 6.7. So it keeps its phase.", "energies": {"about": "The film's energy over that of its crystal and the gases, for the area of its two faces, so it's their mean. The cell takes up 4 H2O, as free molecules at 0 K.", "surface_energy_J_per_m2": {"r²SCAN+rVV10": -0.089, "r²SCAN": -0.132, "PBEsol": -0.192, "LDA": -0.478, "one-shot HSE06": -0.009, "HSE06": -0.014}, "the_compound's_usual_phase": "monoclinic (P2₁/c)", "the_film's_energy_over_that_phase's_crystal_and_the_gases_meV_per_cation": {"r²SCAN+rVV10": 11.0, "r²SCAN": 14.7, "PBEsol": 0.9, "LDA": -88.0, "one-shot HSE06": 60.1, "HSE06": 59.1}, "its_own_crystal's_part_of_that_meV_per_cation": {"r²SCAN+rVV10": 34.8, "r²SCAN": 50.0, "PBEsol": 52.3, "LDA": 40.1, "one-shot HSE06": 62.4, "HSE06": 62.7}, "coverage": "7.77 × (H2O taken up) per nm²", "energy_of_the_change_from_the_bare_film_eV": {"for": "each (H2O taken up)", "r²SCAN+rVV10": -1.49, "r²SCAN": -1.315, "PBEsol": -1.324, "LDA": -1.78, "one-shot HSE06": -1.109, "HSE06": -1.114, "methods_agree_on_the_sign": "yes"}}, "r²SCAN+rVV10_stress": {"about": "The film's stress beyond its crystal's, as the mean of its two faces. It's positive where a face would shrink, and x is along the cell's first axis.", "surface_stress_N_per_m": {"xx": 0.36, "yy": -1.16, "xy": -1.22}}, "r²SCAN+rVV10_polarisation": {"cations'_mean_shift_against_the_anions_along_x_y_and_the_normal_A": {"in_the_crystal": [0.0, -0.289, 0.0], "in_the_film's_middle": [0.001, -0.281, 0.0]}, "about_that_shift": "The film's is the crystal's, plus the mean change in each middle cation's offset from the centre of the 8 anions that are its nearest in the unstrained crystal.", "that_shift_in_the_middle_along_the_crystal's_as_percent_of_it": 97}, "levels_eV": {"the_top's_vacuum_over_the_bottom's": {"r²SCAN+rVV10": 0.0, "r²SCAN": 0.0, "PBEsol": 0.0, "LDA": 0.0, "HSE06": 0.0}, "about_the_edges": "Against the vacuum beside each face. The film's own edges are its last filled and first empty levels, wherever in the film they lie. The crystal's edges are those of the bulk, placed by the mean potential at the middle layers' cations, so they leave out surface states and confinement.", "the_film's_own_edges": {"r²SCAN+rVV10": {"top": {"ionisation_energy": 6.4, "electron_affinity": 1.84}, "bottom": {"ionisation_energy": 6.4, "electron_affinity": 1.85}, "gap": 4.56}, "one-shot HSE06": {"top": {"ionisation_energy": 7.16, "electron_affinity": 1.38}, "bottom": {"ionisation_energy": 7.16, "electron_affinity": 1.38}, "gap": 5.78}, "HSE06": {"top": {"ionisation_energy": 7.14, "electron_affinity": 1.45}, "bottom": {"ionisation_energy": 7.14, "electron_affinity": 1.45}, "gap": 5.69}}, "the_crystal's_edges": {"r²SCAN+rVV10": {"top": {"ionisation_energy": 6.29, "electron_affinity": 1.91}, "bottom": {"ionisation_energy": 6.29, "electron_affinity": 1.91}, "gap": 4.38}, "one-shot HSE06": {"top": {"ionisation_energy": 7.03, "electron_affinity": 1.43}, "bottom": {"ionisation_energy": 7.04, "electron_affinity": 1.43}, "gap": 5.61}, "HSE06": {"top": {"ionisation_energy": 7.02, "electron_affinity": 1.52}, "bottom": {"ionisation_energy": 7.02, "electron_affinity": 1.52}, "gap": 5.51}}, "change_in_the_crystal's_ionisation_energy_from_the_bare_film_as_the_faces'_mean": {"r²SCAN+rVV10": -1.49, "one-shot HSE06": -1.49, "HSE06": -1.52, "methods_agree_on_the_sign": "yes"}}, "r²SCAN+rVV10_structure": {"about": "Coordinations are Hoppe's effective ones, with their weighted bond lengths. An anion's charge is Bader's, with its hydrogens'. A face's anions are those down to 1.2 Å under its outer layer of cations.", "space_group_within_0.05_A": "Pc", "its_cut_leaves_two_like_faces": true, "the_crystal": {"coordination": 6.8, "bond_A": 2.148, "bader_charge_e": 2.68, "anions": ["4 O on 3 cations at 2.12 Å, -1.33 e", "4 O on 4 cations at 2.19 Å, -1.35 e"]}, "layers_of_cations_from_the_top": {"coordination": [6.5, 6.6, 6.7, 6.7, 6.6, 6.5], "bond_A": [2.141, 2.144, 2.145, 2.145, 2.144, 2.141], "bader_charge_e": [2.67, 2.68, 2.68, 2.68, 2.68, 2.67]}, "spacings_between_them_A": [2.659, 2.639, 2.639, 2.639, 2.658], "their_changes_from_the_crystal's_percent": [0.8, 0.1, 0.1, 0.1, 0.8], "each_face's_anions_and_any_foreign_ones_inside": {"top": ["1 O on 2 cations at 2.02 Å, -1.26 e", "1 O on 3 cations at 2.14 Å, -1.34 e", "2 OH on 2 cations at 2.21 Å, -0.71 e", "1 OH2 on 1 cation at 2.35 Å, +0.01 e"], "bottom": ["1 O on 2 cations at 2.02 Å, -1.26 e", "1 O on 3 cations at 2.14 Å, -1.34 e", "2 OH on 2 cations at 2.21 Å, -0.70 e", "1 OH2 on 1 cation at 2.35 Å, +0.01 e"]}, "cell_A": [[5.062, 0.0, 0.0], [0.0, 5.085, 0.0], [0.0, 0.0, 32.1]], "fractional_positions": {"H": "0.9848 0.0136 0.7812; 0.5230 0.5627 0.7706; 0.8447 0.2759 0.7660; 0.2195 0.7483 0.7349; 0.2189 0.2483 0.2651; 0.8442 0.7758 0.2340; 0.5225 0.0627 0.2294; 0.9844 0.5136 0.2188", "O": "0.0188 0.1910 0.7721; 0.5868 0.4568 0.7479; 0.4661 0.9508 0.7388; 0.0717 0.6233 0.7299; 0.9292 0.1129 0.6867; 0.4560 0.4996 0.6681; 0.4681 0.0028 0.6592; 0.9287 0.6105 0.6455; 0.0679 0.1072 0.6019; 0.5373 0.4980 0.5857; 0.5357 0.9986 0.5783; 0.0684 0.6066 0.5632; 0.9315 0.1068 0.5192; 0.4628 0.4984 0.5036; 0.4628 0.9983 0.4965; 0.9314 0.6067 0.4808; 0.0681 0.1066 0.4369; 0.5354 0.4985 0.4217; 0.5370 0.9979 0.4143; 0.0676 0.6072 0.3982; 0.9281 0.1106 0.3546; 0.4676 0.5028 0.3409; 0.4554 0.9996 0.3319; 0.9286 0.6130 0.3133; 0.0710 0.1233 0.2701; 0.4654 0.4507 0.2612; 0.5862 0.9568 0.2522; 0.0183 0.6911 0.2279", "Zr": "0.2743 0.2463 0.7116; 0.7210 0.7546 0.7007; 0.7364 0.2519 0.6284; 0.2659 0.7473 0.6183; 0.2669 0.2469 0.5461; 0.7330 0.7475 0.5361; 0.7329 0.2476 0.4639; 0.2668 0.7469 0.4539; 0.2654 0.2472 0.3818; 0.7360 0.7519 0.3716; 0.7203 0.2546 0.2994; 0.2737 0.7464 0.2884"}}, "notes_on_the_results": {"doubts": ["The bare film that its change counts from is only metastable, 0.03 J/m² over one that has left the phase, in r²SCAN+rVV10."]}, "run_times": ["a crystal's r²SCAN+rVV10 relaxation in VASP, with steps from PET-MAD, 2 runs (12 atoms): 274 to 1,361 s each on 16 vCPUs (AMD EPYC).", "a search of the faces with the learned potential PET-MAD, 5 runs (36 to 48 atoms): 157 to 339 s each on 16 vCPUs (AMD EPYC, Intel Xeon).", "a film's r²SCAN+rVV10 relaxation in VASP, with steps from PET-MAD, 8 runs (36 to 48 atoms): 494 to 1,897 s each on 16 vCPUs (AMD EPYC, Intel Xeon).", "relaxations with the learned potential PET-MAD, 4 runs (36 to 48 atoms): 32 to 49 s each on 8 vCPUs (AMD EPYC, Intel Xeon).", "a film's single points in VASP, in r²SCAN+rVV10, r²SCAN, PBEsol and the LDA, with Bader's charges by critic2, 2 runs (36 to 48 atoms): 513 to 639 s each on 16 vCPUs (AMD EPYC, Intel Xeon).", "a film's one-shot HSE06 single point in VASP, after one in r²SCAN+rVV10, 2 runs (36 to 48 atoms): 331 to 964 s each on 16 vCPUs (AMD EPYC).", "a film's HSE06 single point in VASP, after one in r²SCAN+rVV10, 2 runs (36 to 48 atoms): 2,186 to 2,399 s each on 32 vCPUs (AMD EPYC, Intel Xeon).", "a crystal's single points in VASP, in r²SCAN+rVV10, r²SCAN, PBEsol and the LDA, with Bader's charges by critic2 (12 atoms): 202 s on 8 vCPUs (AMD EPYC).", "a crystal's one-shot HSE06 single point in VASP, after one in r²SCAN+rVV10, 3 runs (12 atoms): 118 to 197 s each on 8 vCPUs (AMD EPYC).", "a crystal's HSE06 single point in VASP, after one in r²SCAN+rVV10 (12 atoms): 620 s on 16 vCPUs (AMD EPYC).", "a crystal's single points in VASP, in r²SCAN+rVV10, r²SCAN, PBEsol and the LDA, with Bader's charges by critic2, 2 runs (12 atoms): 179 to 240 s each on 16 vCPUs (AMD EPYC).", "a crystal's HSE06 single point in VASP, after one in r²SCAN+rVV10, 2 runs (12 atoms): 1,148 to 1,197 s each on 32 vCPUs (AMD EPYC).", "a molecule's r²SCAN+rVV10 relaxation in VASP, and its single points in the other functionals (3 atoms): 457 s on 16 vCPUs (AMD EPYC)."]}